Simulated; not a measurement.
{"formula": "Ti6CrGa5", "space_group": "Immm", "property": "orbital make-up of the electronic states", "method": {"name": "r²SCAN, with Löwdin's projections of the states", "program": "our DFT code", "known_error": "In our tests on 61 crystals, our DFT code and VASP agreed within 0.05 eV on a centre and 1 point on a share nine times in ten, but another choice of orbitals often changes a share by 10 to 60% of itself, and typically moves a centre by 0.1 eV, or by 0.3 for an early metal's d and 0.7 for a metal's p."}, "notes": ["Our DFT code projects the states on free atoms' orbitals, made orthogonal by Löwdin's method, and our own script averages over energy, so counts and shares are approximate.", "A shell's centre is the mean energy of the middle 80% of its filled states, over all its element's atoms, and its marks are the means around their 10% and 90% points. Its count includes its share of the bonds, so a formally empty shell has one too.", "Energies are from the Fermi level, and states are counted down to −17 eV. A shell may have gaps between its marks, so its centre is a mean and needn't be a level. Weight in a distant band can pull a mark far out, and the centre too.", "Densities of states are of both spins, and are converged to about 5%, except beside narrow peaks and in dips. Those at the Fermi level are averaged over about 0.1 eV, so beside a steep edge they take in its tail.", "The rest of the states lies in shells that aren't named, such as most elements' outer s, or in no orbital, as between the atoms. Most metals' empty p shells aren't projected on, so their neighbours' counts and shares take in part of that weight.", "The remaining notes are on the crystal's structure and ground state.", "r²SCAN puts the magnetic metals Cr, Fe and Co too low in energy beside many of their compounds, so one that has been made can seem unstable, most of all where that element is among its competing phases.", "r²SCAN can give a metal moments that are too large, or that the real one lacks, and can choose the wrong order."], "caution": "The crystal's structure or ground state is in some doubt; see the notes after the results.", "structure": {"cell": {"a": 3.961, "b": 7.871, "c": 12.009}, "sites": [["Ti", "4g", 0, 0.2453, 0], ["Ti", "8l", 0, 0.253, 0.334], ["Cr", "2b", 0, 0.5, 0.5], ["Ga", "2c", 0.5, 0.5, 0], ["Ga", "4i", 0, 0, 0.1618], ["Ga", "4j", 0.5, 0, 0.3349]], "relaxed_in": "r²SCAN", "starting_structure": "a calculated one from the Alexandria database"}, "values": {"filled_shells": {"Ti 3d": {"electrons_per_atom": 2.9, "centre_eV": -1.74, "lower_mark_eV": -4.4, "upper_mark_eV": -0.4}, "Cr 3d": {"electrons_per_atom": 5.0, "centre_eV": -2.0, "lower_mark_eV": -3.4, "upper_mark_eV": -0.7}, "Ga 4s": {"electrons_per_atom": 1.1, "centre_eV": -7.03, "lower_mark_eV": -9.4, "upper_mark_eV": -3.5}, "Ga 4p": {"electrons_per_atom": 2.5, "centre_eV": -3.15, "lower_mark_eV": -7.1, "upper_mark_eV": -1.0}}, "states_at_the_fermi_level_per_eV_per_atom": 0.53, "mean_states_per_eV_per_atom_in_ranges_from_the_fermi_level": {"−1.5 to 0 eV": 0.68, "−0.3 to 0 eV": 0.55, "0 to 0.3 eV": 0.69, "0 to 1.5 eV": 0.86}, "shares_at_the_fermi_level_percent": {"Ti 3d": 76, "Cr 3d": 10, "Ga 4p": 9, "Ga 4s": 1, "the rest": 5}, "states_at_the_fermi_level_per_eV_per_atom_of_its_element": {"Ti 3d": 0.81, "Cr 3d": 0.61, "Ga 4s": 0.01, "Ga 4p": 0.11}}, "ground_state": {"method": "r²SCAN", "program": "our DFT code", "energy_above_hull_meV_per_atom": 51, "magnetic_order": "ferrimagnetic", "kind_of_order_is_decided_in_this_method": false}, "notes_on_the_results": {"notes": ["Within 1.5 eV of the Fermi level the density of states, per eV and atom and averaged over about 0.1 eV, is highest (1.16) at the upper end of that range. Within 1.5 eV of the Fermi level it is lowest (0.51) at −0.05 eV.", "The remaining notes are on the crystal's structure and ground state.", "The magnetic order is undecided, since the lowest states are too close to rank with confidence."]}, "run_times": {"this_property": ["Our DFT code, r²SCAN single point with density of states (12 atoms, 10×10×10 k-mesh, 19×19×19 k-mesh for the density of states, spin-polarised): 5.3 min on 16 vCPUs (AMD EPYC)."]}}